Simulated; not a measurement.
{"film": "amorphous In–Sn oxide (In:Sn = 9:1)", "defect": "a proton", "series": "Protons in whole cells of amorphous oxides, from film to film", "method": "Plane-wave PAW DFT in our DFT code, at the one k-point (¼, ¼, ¼) and at the film's own fixed lattice. r²SCAN found the structures, with the middle of a smooth cutoff at 330 eV in the searches and then at 540 eV. HSE06, DD-PBE0 and HISS are single points at those structures, at 510 eV. DD-PBE0 has 1/ε∞ = 0.242 of exact exchange, by the film's calculated ε∞, and HISS is a double range-separated hybrid. An even number of electrons was relaxed without spin, and then tested for a lower magnetic state in r²SCAN, but not in the hybrids. \"HSE06, relaxed\" has each structure converged again in HSE06. The search alone was at the k-point (½, ½, ½). A site is named by the metals about its O in the perfect film. The proton was relaxed from three starts on every O, and from more on the lower ones, with no anneal of the film. The hydride was relaxed in holes throughout the cell, and again about the lowest. A minimum or a hop wasn't kept if its atoms that move over 0.5 Å are 20 or more, and form a chain across the cell, and so join their own images. A glass can relax for good when it's disturbed. So at low or limiting minima the defect was undone and the film relaxed, and any gain of over 0.05 eV was added back there, and at each minimum that is nearer to that film than to the first. That test can miss a gain, so a low site may still owe some of its depth to one. It can also find a gain that a form hadn't taken, which puts that form too high. At −1, H was also searched throughout the cell as a hydroxyl beside two electrons that metals trap, mostly by drawing two metals together as the O between them made way, or by making room for a lone pair on any Sn, Sb or Ge. That search was at (¼, ¼, ¼), and passed over any form whose undoing left the glass itself lower. Each such form has its own correction for images. It had no hops, so how fast it arises is unknown. Hops between those minima were then tried in rounds, the likeliest to carry the flow first, by nudged elastic bands or from guessed saddles, and each saddle was converged and relaxed down both sides. It gets the lesser of their gains, and lies no lower than either. A converged elastic band also joins its own ends, at its top, and a low one that failed to was run longer, with twice the images. A band can step over a narrow saddle or a gain, or pass through a minimum or a hop that spans the cell, and so may join its ends too low. The search paired only minima whose O lie within 3.5 Å in the perfect film, and tried at most two hops between two O. But the film can shift two O together, so a last stage also allowed pairs whose O lie further apart, and any hop that was guessed to be low. It tried those that were likely to lower the way across, in up to six rounds. The long-range barrier is the top of the lowest way that was found from a site to its own periodic image, over the cell's lowest site, without the zero-point energy. The diffusivity D is that of one defect in equilibrium on the whole periodic network, as the mean of three axes. The search aims at the lowest way in any direction, so D is often that of one channel, which repeats from cell to cell. Rates are from harmonic transition-state theory with quantum modes and no thermal expansion, times Skodje and Truhlar's tunnelling factor for a parabolic barrier. A prefactor is one saddle's rate divided by exp(−barrier/kT), so it includes the zero-point energy, which the barrier leaves out. Every method's rate has r²SCAN's prefactor, in which any other mode within 15 cm⁻¹ of zero counts as 15. The modes are the whole cell's, at the search's settings. A site's share of the time includes its vibrations' free energy, and a rate from the lowest site counts only for that site's share. Only the sites and saddles that matter most were converged at 540 eV, and have their own hybrids and modes. The rest keep the search's energies, moved as those moved on average, though a hybrid can reorder them by a few tenths of an eV. A step's free energy is never taken as lower than that of either end. Where unconverged minima more than halved D in that way, the weightiest were converged too. A missed hop would make D too low, and a missed deeper site too high. A real film also has rarer and deeper sites than one cell, and other defects that trap, so fewer defects should move more slowly there. A formation energy has the Fermi level at the same method's conduction edge, with the atoms at rest, counts O from ½O₂ and H from ½H₂, and has Kumagai and Oba's correction for a charge's images, as the mean over the cell's converged structures at that charge. The level is the Fermi level at which the lowest forms that were found at the two charges tie, wherever they lie in the cell. It's counted from that edge, so one in the gap is negative. D at the edge is for the Fermi level at the conduction edge, if the proton freely becomes the cell's lowest hydride or, where that was searched, its lowest hydroxyl beside two trapped electrons, which are assumed not to move. It counts H's own three modes in each. A hydride can in fact hop, which may raise it by several decades where the (+1/−1) level is in the gap, while a lower form at −1 would lower it. A metal counts as bonded to O and to H within 2.65 and 2.45 Å for In and 2.6 and 2.35 Å for Sn. A bond to O is broken or made if it passes that by 0.15 Å on both sides.", "film's_making": "The film is modelled by 6 cubic and periodic cells of 153 atoms, with no surface and no hydrogen of their own. They're fully oxidised (In at +3, Sn at +4), so no cation dopes them, and they have no carriers. A learned potential cooled each from a melt, at 30 K/ps from 1,900 to 700 K, at no pressure. Its cations began mixed at random, and cells so small can't show whether they would separate. 6 more of this film's cells were dropped for beginning to crystallise. r²SCAN relaxed the cells to zero pressure, though a cube keeps a shear stress, mostly of 1 to 2 GPa, and aged them: it put a vacancy (neutral, and +2) or a proton at each O, or a hydride beside each metal atom, relaxed, undid that and relaxed again, and kept forms that were over 0.04 eV lower with no O–O or metal–metal bond. A wider search can still find lower ones. A sputtered or ALD film isn't made so, and its structure may differ.", "known_errors": "The following tests are of the same methods in amorphous In–Ga–Zn oxides, and not in this film. In six cells of different compositions, r²SCAN's search went on with more starts at every O and about 70% more hops, but within its limits on which minima it pairs. That moved the barrier by at most 0.04 eV (3%), and D at 300 °C by at most 0.4 of a decade. An anneal by a learned potential, of 32 ps at up to 900 K, then led to a deeper site in two, by 0.12 and 0.18 eV (9 and 15% of the barrier, and about a decade in D), or in all six, by up to 0.5, if changes that span the cell count. In 14 cells the lowest site and the two weightiest saddles were converged again in a cell eight times as large, in r²SCAN at the lower cutoff and with no new search. The heights of 27 saddles moved by 0.12 eV (root mean square; 9% of the mean barrier), and by up to 0.3, while 1 didn't converge. None of those cells was of lowered density. Some of a site's depth in a hybrid may be a gain of the film's that r²SCAN lacks. The remaining tests were of single hops in such films. At the full cutoff and with opposite finite differences, 12 hops' r²SCAN prefactors moved by 0.08 of a decade (root mean square; 20%), but the harmonic approximation itself wasn't tested. At the same structures, 31 r²SCAN barriers differed in VASP by 0.05 eV (root mean square; 6%). Against the RPA at the same structures, 36 barriers of defects with H were on average 12% lower in r²SCAN, and 7 to 8% in HSE06 and DD-PBE0, while HISS's scattered by 12%. For 24 of bare vacancies, the root mean square difference was 5% in HSE06 and DD-PBE0, 10% in r²SCAN and 14% in HISS.", "lab_check": "Nothing that this method gives for defects in this film has been checked against measurements. Against six measured amorphous oxides with Sn or Mg, HSE06's gaps were on average 31% too narrow, and HISS's and DD-PBE0's 12 and 15% off (root mean squares). What follows is of the same method in oxides of In, Ga and Zn alone. For H⁺ in crystalline In₂O₃, HSE06's diffusivity at 450 °C was 6 times the measured one, within our bar of 30 times, but its activation energy was 44% (0.21 eV) too high, which misses our bar of 25%. In amorphous InGaZnO₄, HSE06's diffusivity (a geometric mean of eight cells) was off from four measured ones by a factor of 12 (from the logarithms' root mean square), within the bar of 30, being about 12 times too low at 100 °C and 19 times too high at 400. Its activation energy was 54% (0.44 eV) over the slope through those four, which misses the bar of 25%, and the other methods' were 46 to 68% over. The search was widened after the first comparison, in which HSE06 had a factor of 14 and 61%. The four are from one study, by way of a later paper's figure, of films rich in H whose ratio we took to be 1:1:1, and don't lie on one line: deuterium's slope up to 200 °C is 0.89 eV, and H's from 300 °C is 1.29. In crystalline ZnO, where we set no bar as measured slopes disagree, HSE06's diffusivity at 300 °C was about 85 times two measured ones, which traps may lower. Models of films' anneals and transistors' drift that were built on like calculations have missed their tests against measurements.", "cell": {"name": "cell 3", "atoms": "In54 Sn6 O93", "side_Å": 12.66, "film's_density_g/cm³": 6.94, "defects_per_cm³": "5e+20"}, "search": "420 relaxations and 416 tried hops (11 of them in the last stage) gave 273 minima and 321 saddles that were kept. Of those, 7 sites and 10 tops were converged at 540 eV and kept, which in r²SCAN at 300 °C have 94% of the defect's time and 58% of the resistance. The main ones are given.", "lowest_sites": [{"site": "O 124 (In3)", "hydrogen": [{"nearest_O_Å": 0.986, "next_O_Å": 1.83, "between_those_O_Å": 2.79, "nearest_O's_metals": "In at 2.13 Å (6 O), In at 2.18 Å (6 O)", "Bader_charge_e": 0.6}], "film's_change": {"furthest_move": "In by 1.47 Å", "move_over_0.5_Å": "4 In and 5 O", "bonds_broken": "7 In–O", "bonds_made": "11 In–O"}, "over_the_lowest_eV": {"r²SCAN": 0.0, "HSE06": 0.04, "DD-PBE0": 0.04, "HISS": 0.1, "HSE06, relaxed": 0.03}, "share_of_the_defect's_time_in_r²SCAN": {"100 °C": "14%", "400 °C": "10%"}}, {"site": "O 124 (In3)", "hydrogen": [{"nearest_O_Å": 0.98, "next_O_Å": 1.91, "between_those_O_Å": 2.86, "nearest_O's_metals": "In at 2.16 Å (6 O), In at 2.27 Å (6 O)", "Bader_charge_e": 0.6}], "film's_change": {"furthest_move": "In by 1.30 Å", "move_over_0.5_Å": "4 In and 7 O", "bonds_broken": "7 In–O", "bonds_made": "10 In–O"}, "over_the_lowest_eV": {"r²SCAN": 0.0, "HSE06": 0.1, "DD-PBE0": 0.1, "HISS": 0.24, "HSE06, relaxed": 0.1}, "share_of_the_defect's_time_in_r²SCAN": {"100 °C": "53%", "400 °C": "34%"}}, {"site": "O 144 (In2Sn)", "hydrogen": [{"nearest_O_Å": 1.028, "next_O_Å": 1.52, "between_those_O_Å": 2.55, "nearest_O's_metals": "Sn at 2.15 Å (6 O), In at 2.16 Å (6 O), In at 2.34 Å (6 O)", "Bader_charge_e": 0.64}], "film's_change": {"furthest_move": "O by 0.43 Å"}, "over_the_lowest_eV": {"r²SCAN": 0.06, "HSE06": 0.0, "DD-PBE0": 0.0, "HISS": 0.0, "HSE06, relaxed": 0.0}, "share_of_the_defect's_time_in_r²SCAN": {"100 °C": "14%", "400 °C": "15%"}}], "lowest_way_across_in_r²SCAN": {"steps": 23, "sites": "O 142 (In4), O 108 (In4), O 73 (In3), O 76 (In3), O 95 (In3), O 60 (In2Sn), O 124 (In3), O 97 (In3), O 66 (In2Sn), O 142 (In4)"}, "limiting_steps": [{"step": "the proton turns on its O", "top": "a saddle", "sites": ["In2Sn"], "H_moves_Å": 2.48, "film's_change": {"furthest_move": "O by 0.54 Å", "move_over_0.5_Å": "1 O and 1 In", "bonds_broken": "1 In–O"}, "hydrogen": [{"nearest_O_Å": 0.963, "next_O_Å": 2.23, "between_those_O_Å": 3.06, "nearest_O's_metals": "Sn at 2.09 Å (5 O), In at 2.20 Å (5 O), In at 2.57 Å (6 O)", "Bader_charge_e": 0.58}], "atoms_within_3.5_Å_of_the_moving_H_xyz": "H 0.00 0.00 0.00; O -0.48 -0.08 0.83; O 0.08 -0.69 -2.12; In -1.92 -0.36 -1.29; O -1.27 1.76 -1.16; O 1.98 1.55 0.08; In 1.66 0.70 -1.80; Sn 0.89 0.17 2.38; O 1.59 -1.61 1.68; In -2.37 -0.27 1.94; O 2.58 -1.27 -1.28; O 0.60 2.23 2.31; In 0.81 3.29 0.40; O -3.38 0.47 0.21", "imaginary_wavenumber_cm⁻¹": 607, "over_the_lowest_site_eV": {"r²SCAN": 1.33, "HSE06": 1.35, "DD-PBE0": 1.34, "HISS": 1.45, "HSE06, relaxed": 1.35}, "prefactor_from_r²SCAN's_lowest_site_THz": {"100 °C": 530.0, "200 °C": 470.0, "300 °C": 450.0, "400 °C": 440.0}, "share_of_the_network's_resistance_in_r²SCAN": {"100 °C": "43%", "400 °C": "21%"}}, {"step": "the proton moves to another O", "top": "a saddle", "sites": ["In3", "In2Sn"], "H_moves_Å": 2.74, "film's_change": {"furthest_move": "O by 0.71 Å", "move_over_0.5_Å": "2 O"}, "hydrogen": [{"nearest_O_Å": 1.227, "next_O_Å": 1.26, "between_those_O_Å": 2.45, "nearest_O's_metals": "In at 2.11 Å (5 O), In at 2.27 Å (5 O), In at 2.32 Å (6 O)", "Bader_charge_e": 0.58}], "atoms_within_3.5_Å_of_the_moving_H_xyz": "H 0.00 0.00 0.00; O 0.52 0.27 -1.08; O -0.88 -0.20 0.88; In -1.72 -0.32 -1.15; In 2.31 -0.36 -0.14; O 1.20 -1.92 0.73; In -1.32 1.99 1.10; O -2.16 1.72 -0.76; Sn -0.41 -1.99 2.09; O -0.89 -2.06 -2.08; O 2.60 1.15 1.33; In 0.76 -1.06 -2.90", "imaginary_wavenumber_cm⁻¹": 1130, "over_the_lowest_site_eV": {"r²SCAN": 1.29, "HSE06": 1.23, "DD-PBE0": 1.24, "HISS": 1.28, "HSE06, relaxed": 1.22}, "prefactor_from_r²SCAN's_lowest_site_THz": {"100 °C": 2700.0, "200 °C": 970.0, "300 °C": 540.0, "400 °C": 370.0}, "share_of_the_network's_resistance_in_r²SCAN": {"100 °C": "7%", "400 °C": "18%"}}, {"step": "the proton moves to another O", "top": "a saddle", "sites": ["In3", "In2Sn"], "H_moves_Å": 2.26, "film's_change": {"furthest_move": "O by 0.59 Å", "move_over_0.5_Å": "1 O", "bonds_broken": "1 In–O"}, "hydrogen": [{"nearest_O_Å": 1.229, "next_O_Å": 1.29, "between_those_O_Å": 2.5, "nearest_O's_metals": "In at 2.13 Å (6 O), In at 2.16 Å (5 O), Sn at 2.26 Å (6 O)", "Bader_charge_e": 0.59}], "atoms_within_3.5_Å_of_the_moving_H_xyz": "H 0.00 0.00 0.00; O 0.46 0.17 -1.13; O -0.54 -0.46 1.07; In -0.54 -1.73 -1.28; In 1.32 -0.13 2.06; O 1.22 -2.19 -0.30; O -1.70 1.94 0.05; In -0.38 2.05 -1.65; O 2.67 0.29 0.53; O -2.62 -1.03 -1.00; Sn 2.61 0.84 -1.38; In -1.65 1.47 2.20; O 1.65 2.55 -1.09; In -2.46 -1.72 1.21; O 0.37 1.58 2.83; O -1.32 -3.23 0.14", "imaginary_wavenumber_cm⁻¹": 1218, "over_the_lowest_site_eV": {"r²SCAN": 1.41, "HSE06": 1.37, "DD-PBE0": 1.37, "HISS": 1.45, "HSE06, relaxed": 1.37}, "prefactor_from_r²SCAN's_lowest_site_THz": {"100 °C": 1300.0, "200 °C": 430.0, "300 °C": 230.0, "400 °C": 150.0}, "share_of_the_network's_resistance_in_r²SCAN": {"100 °C": "5%", "400 °C": "1%"}}, {"step": "the proton turns on its O", "top": "a saddle", "sites": ["In4"], "H_moves_Å": 2.67, "film's_change": {"furthest_move": "O by 0.67 Å", "move_over_0.5_Å": "2 O", "bonds_broken": "1 In–O", "bonds_made": "1 In–O"}, "hydrogen": [{"nearest_O_Å": 0.961, "next_O_Å": 2.58, "between_those_O_Å": 3.11, "nearest_O's_metals": "In at 2.09 Å (6 O), In at 2.11 Å (5 O)", "Bader_charge_e": 0.52}], "atoms_within_3.5_Å_of_the_moving_H_xyz": "H 0.00 0.00 0.00; O 0.87 -0.24 0.34; In 1.92 1.55 -0.03; In -2.21 -0.55 0.96; In 0.98 -2.32 0.18; O -1.52 1.23 1.68; O 0.17 -1.91 -1.94; O -0.82 -1.96 1.76; O -0.45 2.43 -1.29; O 1.67 1.05 -2.10; In -0.31 0.86 -2.77; O 0.73 2.80 1.27; O -3.13 0.55 -0.59; In -1.35 3.00 0.52; O -2.36 -2.33 -0.32; O 0.85 0.25 3.24", "imaginary_wavenumber_cm⁻¹": 446, "over_the_lowest_site_eV": {"r²SCAN": 1.33, "HSE06": 1.27, "DD-PBE0": 1.28, "HISS": 1.3, "HSE06, relaxed": 1.27}, "prefactor_from_r²SCAN's_lowest_site_THz": {"100 °C": 340.0, "200 °C": 340.0, "300 °C": 340.0, "400 °C": 350.0}, "share_of_the_network's_resistance_in_r²SCAN": {"100 °C": "5%", "400 °C": "5%"}, "sets_the_barrier_in": ["r²SCAN"]}, {"step": "the proton turns on its O", "top": "a saddle", "sites": ["In3"], "H_moves_Å": 2.46, "film's_change": {"furthest_move": "In by 0.75 Å", "move_over_0.5_Å": "1 In and 2 O", "bonds_broken": "1 In–O", "bonds_made": "2 In–O"}, "hydrogen": [{"nearest_O_Å": 0.964, "next_O_Å": 2.48, "between_those_O_Å": 3.33, "nearest_O's_metals": "In at 2.11 Å (5 O), In at 2.19 Å (6 O)", "Bader_charge_e": 0.53}], "atoms_within_3.5_Å_of_the_moving_H_xyz": "H 0.00 0.00 0.00; O 0.59 0.56 0.52; In -2.31 -0.11 0.53; O -1.39 -2.05 -0.07; In 2.50 -0.04 -0.13; O -0.83 1.13 -2.36; O -1.15 -0.78 2.43; In 0.18 0.94 2.63; O -1.67 1.78 1.43; O 2.04 -0.07 -2.18; In 0.42 -2.98 -0.41; In 0.00 -0.62 -3.26; O 2.42 -2.22 -0.55; In -0.64 3.32 0.50; O 2.83 -0.81 1.75", "imaginary_wavenumber_cm⁻¹": 461, "over_the_lowest_site_eV": {"r²SCAN": 1.21, "HSE06": 1.25, "DD-PBE0": 1.25, "HISS": 1.34, "HSE06, relaxed": 1.26}, "prefactor_from_r²SCAN's_lowest_site_THz": {"100 °C": 750.0, "200 °C": 660.0, "300 °C": 630.0, "400 °C": 610.0}, "share_of_the_network's_resistance_in_r²SCAN": {"100 °C": "1%", "400 °C": "3%"}, "sets_the_barrier_in": ["HSE06", "DD-PBE0", "HISS", "HSE06, relaxed"]}], "long-range_barrier_eV": {"r²SCAN": 1.33, "HSE06": 1.25, "DD-PBE0": 1.25, "HISS": 1.34, "HSE06, relaxed": 1.26}, "its_range_across_methods": {"eV": 0.09, "percent_of_their_mean": 7}, "that_barrier_plus_the_lowest_site's_formation_energy_eV": {"r²SCAN": -0.31, "HSE06": -0.24, "DD-PBE0": 0.04, "HISS": 0.19, "HSE06, relaxed": -0.19}, "level_(+1/−1)_between_the_lowest_forms,_with_H⁻_alone_at_−1,_from_the_conduction_edge_eV": {"r²SCAN": 1.47, "HSE06": 1.37, "DD-PBE0": 1.09, "HISS": 0.97, "HSE06, relaxed": 1.32}, "that_level_with_the_lower_of_H⁻_and_a_hydroxyl_beside_two_trapped_electrons_eV": {"r²SCAN": 1.27, "HSE06": 1.12, "DD-PBE0": 0.84, "HISS": 0.79, "HSE06, relaxed": 1.06}, "methods_agree_on_that_one's_sign": true, "diffusivity": {"100 °C": {"log10_of_D_in_cm²/s": {"r²SCAN": -17.6, "HSE06": -17.5, "DD-PBE0": -17.5, "HISS": -18.3, "HSE06, relaxed": -17.5}, "range_in_decades": 0.9, "log10_of_D_at_the_edge": "the same", "proton's_over_deuteron's_in_r²SCAN": 2.1}, "200 °C": {"log10_of_D_in_cm²/s": {"r²SCAN": -14.0, "HSE06": -13.9, "DD-PBE0": -13.9, "HISS": -14.6, "HSE06, relaxed": -13.9}, "range_in_decades": 0.7, "log10_of_D_at_the_edge": "the same", "proton's_over_deuteron's_in_r²SCAN": 1.9}, "300 °C": {"log10_of_D_in_cm²/s": {"r²SCAN": -11.7, "HSE06": -11.6, "DD-PBE0": -11.6, "HISS": -12.1, "HSE06, relaxed": -11.6}, "range_in_decades": 0.5, "log10_of_D_at_the_edge": "the same", "proton's_over_deuteron's_in_r²SCAN": 1.7}, "400 °C": {"log10_of_D_in_cm²/s": {"r²SCAN": -10.1, "HSE06": -10.0, "DD-PBE0": -10.0, "HISS": -10.4, "HSE06, relaxed": -10.0}, "range_in_decades": 0.4, "log10_of_D_at_the_edge": "the same", "proton's_over_deuteron's_in_r²SCAN": 1.6}}, "Arrhenius_fit_of_D": {"activation_energy_eV": {"r²SCAN": 1.25, "HSE06": 1.24, "DD-PBE0": 1.24, "HISS": 1.32, "HSE06, relaxed": 1.24}, "log10_of_D0_in_cm²/s": {"r²SCAN": -0.7, "HSE06": -0.7, "DD-PBE0": -0.7, "HISS": -0.5, "HSE06, relaxed": -0.8}}, "notes": ["The defect was undone at 68 minima of charge +1, and the film gained under 0.05 eV at each."], "run_times": ["rough r²SCAN relaxations of a search, in our DFT code, 74 runs (153 atoms): 31 to 347 s each on 4 vCPUs (AMD EPYC, Intel Xeon).", "rough r²SCAN searches for saddles, from guesses or nudged elastic bands, with their descents, in our DFT code, 415 runs (154 atoms): 68 to 9,260 s each on 4 vCPUs (AMD EPYC, AMD EPYC 9755, Intel Xeon).", "r²SCAN relaxation and single point, in our DFT code, 7 runs (154 atoms): 324 to 1,047 s each on 8 vCPUs (Intel Xeon).", "single points in HSE06, DD-PBE0, HISS, with the search for lower states, in our DFT code, 17 runs (154 atoms): 37 to 81 s each on one H100.", "HSE06 relaxation and single point, in our DFT code, 7 runs (154 atoms): 21 to 39 s each on one H100.", "the whole cell's rough r²SCAN force constants, by finite differences, in our DFT code, 17 runs (154 atoms): 113 to 189 s each on one H100.", "r²SCAN saddle search and single point, in our DFT code, 10 runs (154 atoms): 228 to 704 s each on 8 vCPUs (AMD EPYC, Intel Xeon).", "HSE06 saddle search and single point, in our DFT code, 10 runs (154 atoms): 27 to 48 s each on one H100.", "the molecule H₂ in each method, in our DFT code (2 atoms): 97 s on 8 vCPUs (AMD EPYC)."]}